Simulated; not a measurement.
{"formula": "LaRh3B", "space_group": "Pm-3m", "property": "phonon-limited electrical resistivity", "method": {"name": "An attempt at harmonic phonons and their coupling to the electrons by linear response in r²SCAN, without spin–orbit coupling, and then at the Boltzmann equation, whose result our own script scales to the converged plasma energy", "program": "dft", "known_error": "In our tests it gave 0.35 to 1.6 times the measured resistivities of 37 compounds, and typically 0.85 times."}, "notes": ["The DFT code relaxed the crystal again in r²SCAN, where its volume is the same. Linear response gave its harmonic phonons and their coupling to the electrons, on a mesh that stands for a supercell 13 Å wide. The electrons' smearing of 0.4 eV, with which the phonons were calculated, can hide a weak charge-density wave. For the sums over the Fermi surface, the phonons and their coupling were interpolated onto a much denser mesh."], "caution": "Some of these results are doubtful; see the notes after them.", "structure": {"cell": {"a": 4.258}, "sites": [["La", "1a", 0, 0, 0], ["Rh", "3c", 0, 0.5, 0.5], ["B", "1b", 0.5, 0.5, 0.5]], "relaxed_in": "r²SCAN", "starting_structure": "a measured one from the Crystallography Open Database"}, "values": {"resistivity_300K_microohm_cm": null}, "ground_state": {"method": "r²SCAN", "program": "dft", "energy_above_hull_meV_per_atom": 0, "magnetic_order": "ferromagnetic", "kind_of_order_is_decided_in_this_method": false}, "notes_on_the_results": {"notes": ["No value is given. The ground state has moments, which a run in PBEsol didn't keep, and this calculation is of the crystal without them.", "The run's numbers follow all the same. They may be far off.", "By the Boltzmann equation, phonons give a perfect crystal 23.2 μΩ cm at 300 K.", "Carriers, in r²SCAN: a plasma energy of 4.09 eV, 0.87 states per eV per atom at the Fermi level, and a root mean square speed of 0.34 × 10⁶ m/s. The density of states is averaged over much less than 0.1 eV, and a mean over that range differs from it.", "Scattering: λ = 0.30, and λ_tr = 0.35 with each collision counted by how much it turns the current. Half of λ_tr comes from phonons under 15.3 meV. The lifetime, by Drude's formula, is 12.7 fs.", "In μΩ cm, the resistivity is 1207 λ_tr over the square of the plasma energy in eV, times 0.95 for how fully 300 K excites the phonons, and times 0.96 for the rest: the current favours the states that scatter least, and the bands change within kT of the Fermi level. With only the temperature and the phonons' excitation changed, as in Ziman's formula, it rises by 0.361% per K at 300 K, and falls to 4.11 μΩ cm at 77 K, where that formula errs high. Half of the resistivity at 77 K comes from phonons under 13.2 meV.", "The mean free path, weighted by the current, is 8.55 nm. A square wire 8 nm wide along an edge of the cubic cell would have 45.4 μΩ cm, if its walls scatter every electron diffusely. Wires in other directions may differ: in our two tests on cubic metals, they gave up to 7% more in NiAl, and about twice as much in ReO₃.", "By Drude's formula, the resistivity is scaled from the plasma energy on the Fermi surface's mesh to the converged one. The mean free path isn't scaled, and its change with the mesh isn't given. With an eighth of the points on the mesh for the Fermi surface, the resistivity comes out within 1%, and the wire's differs by under 1%. The full mesh's density of states is within 3% of the converged one. The phonons' own mesh wasn't refined. The phonons were calculated directly at none of the wavevectors that would double the primitive cell, so an instability there could be missed.", "The Fermi level lies on a narrow peak, where the density of states is 36% above its mean over about 0.2 eV either way. The smeared phonons don't feel that peak, and scattering would wash it out, so λ may be too high.", "The remaining notes are on the crystal's structure and ground state.", "The magnetic order is undecided, since the lowest states are too close to rank with confidence. DFT often gives a metal weak moments that the real one lacks, so this one's may not be real."]}, "run_times": {"this_property": ["r²SCAN single point, 2 runs (5 atoms): 4 s (108 k-points) and 5 s (1,024 k-points) on 4 vCPUs (AMD EPYC).", "r²SCAN relaxation (5 atoms, 500 k-points, 4 steps): 7 s on 4 vCPUs (AMD EPYC).", "r²SCAN DFPT electron–phonon coupling with its ground state, Boltzmann resistivity and Eliashberg equations (5 atoms, 9×9×9 k-mesh, 3×3×3 q-mesh, 24×24×24 fine k- and q-mesh): 3.6 min on 16 vCPUs (AMD EPYC).", "Together these used 58 vCPU-minutes."]}}